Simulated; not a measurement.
{"series": "Permittivity and gap: perovskite CaTiO₃ with 4 M for Ca and 4 Nb for Ti in 8 formula units, with its cations in a quasi-random order, stress-free", "what_changes": "M", "about": "These values are gathered from the members' own records, and the series may have further members that aren't given here. A pair of members is compared in the methods that have both. The methods disagree on it if two put it in opposite orders, each by more than any stated margin, and it's otherwise too close to tell if one is within that margin. Signs are counted likewise. A percentage is null where the mean size is within the margin. Agreement between methods doesn't show that they're right.", "quantities": [{"quantity": "1000 over the mean static permittivity", "methods_and_checks": ["DFT in VASP at 0 K, in small ordered cells, from structures that the learned potential PET-MAD proposed. Each functional has its own relaxations. A ferroelectric cell's permittivity is that of one frozen domain. So a dopant or strain that makes it more polar can lower it here, and yet raise it at room temperature, by bringing the Curie point nearer. No such permittivity has a check against measurements. Of the checks against measurements that bear on such cells, r²SCAN+rVV10 passed 2 and missed 3, as the members' records say. It missed the check of changes with doping and alloying. A doped cell is one arrangement in one shape of cell, either of which can decide the sign of a change. Undoped CaTiO₃'s permittivity in r²SCAN+rVV10 is about 290 to 590 along its axes, against a measured 170 at room temperature (quoted by Železný and others)."], "members": [{"member": "K", "note": "As the cell repeats, its added K and Nb atoms form an endless network of sites under 4 Å apart. Its own record lists a doubt."}, {"member": "Na", "note": "As the cell repeats, its added Na and Nb atoms form an endless network of sites under 4 Å apart. By formal charges, its ions' shifts give a polarisation in µC/cm² of 12 in r²SCAN+rVV10, 13.1 in PBEsol and 9.6 in the LDA. Its own record lists a doubt.", "r²SCAN+rVV10": 8.0, "PBEsol": 7.4, "LDA": 7.4}]}, {"quantity": "the permittivity between fields of ±1 MV/cm along the most polarisable axis", "methods_and_checks": ["DFT in VASP at 0 K, in small ordered cells, from structures that the learned potential PET-MAD proposed. Each functional has its own relaxations. Of the checks against measurements that bear on such cells, r²SCAN+rVV10 passed none and missed 1, as the members' records say. A doped cell is one arrangement in one shape of cell, either of which can decide the sign of a change."], "members": [{"member": "K", "note": "As the cell repeats, its added K and Nb atoms form an endless network of sites under 4 Å apart. Its own record lists a doubt."}, {"member": "Na", "note": "As the cell repeats, its added Na and Nb atoms form an endless network of sites under 4 Å apart. The field switches it in r²SCAN+rVV10 and PBEsol. Its own record lists a doubt.", "r²SCAN+rVV10": 180.0, "PBEsol": 182.0, "LDA": 146.0}]}, {"quantity": "the gap, in eV", "methods_and_checks": ["DFT in VASP at 0 K, in small ordered cells, from structures that the learned potential PET-MAD proposed. Each functional has its own relaxations, but for the hybrids and any G₀W₀, which are on the r²SCAN+rVV10 structures. Of the checks against measurements that bear on such cells, HSE06 passed 1 and missed none, as the members' records say. A doped cell is one arrangement in one shape of cell, either of which can decide the sign of a change."], "members": [{"member": "K", "note": "As the cell repeats, its added K and Nb atoms form an endless network of sites under 4 Å apart. Its own record lists a doubt.", "r²SCAN+rVV10": 2.35, "PBEsol": 1.94, "LDA": 1.96, "HSE06": 3.36, "dielectric-dependent hybrid": 3.44}, {"member": "Na", "note": "As the cell repeats, its added Na and Nb atoms form an endless network of sites under 4 Å apart. Its own record lists a doubt.", "r²SCAN+rVV10": 2.7, "PBEsol": 2.28, "LDA": 2.27, "HSE06": 3.74, "dielectric-dependent hybrid": 3.79}], "agreement": {"margin": 0.02, "all methods": {"on_each_member's_sign": {"agree": 2, "disagree": 0}, "on_each_pair's_order": {"agree": 1, "disagree": 0}}, "PBEsol against r²SCAN+rVV10": {"on_each_member's_sign": {"agree": 2, "disagree": 0}, "on_each_pair's_order": {"agree": 1, "disagree": 0}, "mean_difference": -0.415, "mean_absolute_difference_as_percent_of_the_mean_size": 16.4, "mean_absolute_difference_in_changes_between_members_as_percent_of_their_mean_size": 2.9}, "LDA against r²SCAN+rVV10": {"on_each_member's_sign": {"agree": 2, "disagree": 0}, "on_each_pair's_order": {"agree": 1, "disagree": 0}, "mean_difference": -0.41, "mean_absolute_difference_as_percent_of_the_mean_size": 16.2, "mean_absolute_difference_in_changes_between_members_as_percent_of_their_mean_size": 11.4}, "HSE06 against r²SCAN+rVV10": {"on_each_member's_sign": {"agree": 2, "disagree": 0}, "on_each_pair's_order": {"agree": 1, "disagree": 0}, "mean_difference": 1.02, "mean_absolute_difference_as_percent_of_the_mean_size": 40.6, "mean_absolute_difference_in_changes_between_members_as_percent_of_their_mean_size": 8.6}, "dielectric-dependent hybrid against r²SCAN+rVV10": {"on_each_member's_sign": {"agree": 2, "disagree": 0}, "on_each_pair's_order": {"agree": 1, "disagree": 0}, "mean_difference": 1.09, "mean_absolute_difference_as_percent_of_the_mean_size": 43.2, "mean_absolute_difference_in_changes_between_members_as_percent_of_their_mean_size": 0.0}}}]}